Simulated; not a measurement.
{"formula": "LaPdZn2Al", "space_group": "Imm2", "property": "plasma frequency and Fermi velocity", "method": {"name": "r²SCAN", "program": "The DFT code and BoltzTraP2 26.3.1", "known_error": "In our tests on 28 metals, its plasma frequencies missed the measured ones by 13% in the median and were mostly too high, most of all in the magnets Fe and FeSn, at 1.7 and 2.6 times the measured."}, "notes": ["BoltzTraP2 interpolated the bands from 331 irreducible k-points. The sums over the Fermi surface are at 300 K, without spin–orbit coupling. The plasma frequency is Drude's, unscreened. All electrons are taken to have one mean free path λ, which isn't calculated. Correlations that make electrons heavier are left out."], "structure": {"cell": {"a": 4.152, "b": 4.306, "c": 11.019}, "sites": [["La", "2a", 0, 0, 0], ["Pd", "2a", 0, 0, 0.378], ["Zn", "2a", 0, 0, 0.6119], ["Zn", "2b", 0, 0.5, 0.2466], ["Al", "2b", 0, 0.5, 0.7492]], "relaxed_in": "r²SCAN", "starting_structure": "a calculated one from the Alexandria database"}, "values": {"plasma_frequency_eV": 5.11, "rms_fermi_velocity_1e5_m_per_s": 5.38, "resistivity_times_mean_free_path_1e-16_ohm_m2": 10.8, "lowest_plasma_frequency_eV": 4.15, "highest_plasma_frequency_eV": 5.97, "resistivity_times_mean_free_path_along_best_axis_1e-16_ohm_m2": 8.08, "resistivity_times_mean_free_path_along_worst_axis_1e-16_ohm_m2": 17.4}, "ground_state": {"method": "r²SCAN", "program": "dft", "energy_above_hull_meV_per_atom": 57, "magnetic_order": "none"}, "notes_on_the_results": {"notes": ["The plasma frequency is 5.97 eV along a, 5.05 along b and 4.15 along c, with a root mean square of 5.11. On their own k-mesh, these sums have 0.68 states per eV and atom at the Fermi level.", "The resistivity times λ is 8.08 × 10⁻¹⁶ Ω m² along a, 10.2 along b and 17.4 along c, with a harmonic mean of 10.8."]}, "run_times": {"this_property": ["r²SCAN single point with band energies, 3 runs (5 atoms, 480 k-points): from 24 s (bands at 152 k-points) to 33 s (bands at 320 k-points) on 4 vCPUs (AMD EPYC), summing to 85 s.", "BoltzTraP2, band interpolation and Boltzmann transport, 2 runs (5 atoms, 5 bands): 7 s (152 irreducible k-points) and 8 s (331 irreducible k-points) on 4 vCPUs (Intel Xeon).", "Together these used 6.7 vCPU-minutes."]}}